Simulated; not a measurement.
{"formula": "C8H10N14O4", "space_group": "P-1", "property": "orbital make-up of the electronic states", "method": {"name": "r²SCAN+rVV10, with Löwdin's projections of the states", "program": "our DFT code", "known_error": "In our tests on 61 crystals, our DFT code and VASP agreed within 0.05 eV on a centre and 1 point on a share nine times in ten, but another choice of orbitals often changes a share by 10 to 60% of itself, and typically moves a centre by 0.1 eV, or by 0.3 for an early metal's d and 0.7 for a metal's p."}, "notes": ["Our DFT code projects the states on free atoms' orbitals, made orthogonal by Löwdin's method, and our own script averages over energy, so counts and shares are approximate.", "A shell's centre is the mean energy of the middle 80% of its filled states, over all its element's atoms, and its marks are the means around their 10% and 90% points. Its count includes its share of the bonds, so a formally empty shell has one too.", "Energies are from the valence-band top, and states are counted down to −12 eV. A shell may have gaps between its marks, so its centre is a mean and needn't be a level. Weight in a distant band can pull a mark far out, and the centre too.", "The shares of the highest filled and the lowest empty state are means over any states that are degenerate with them. Those within 0.3 eV can differ, since a flatter band nearby can outweigh that state.", "The rest of the states lies in shells that aren't named, such as most elements' outer s, or in no orbital, as between the atoms.", "The remaining notes are on the crystal's structure and ground state.", "In a crystal of molecules, the gap in r²SCAN+rVV10 was typically 35 to 45% narrower than by G₀W₀ in our tests."], "caution": "Some of these results are doubtful; see the notes after them.", "values": {"filled_shells": {"C 2p": {"electrons_per_atom": 2.5, "centre_eV": -5.14, "lower_mark_eV": -10.3, "upper_mark_eV": -0.7}, "H 1s": {"electrons_per_atom": 0.6, "centre_eV": -6.85, "lower_mark_eV": -9.9, "upper_mark_eV": -4.0}, "O 2p": {"electrons_per_atom": 4.4, "centre_eV": -3.4, "lower_mark_eV": -8.3, "upper_mark_eV": -1.3}, "N 2p": {"electrons_per_atom": 3.2, "centre_eV": -4.79, "lower_mark_eV": -9.5, "upper_mark_eV": -0.7}}, "shares_within_0.3_eV_of_the_valence_band_top_percent": {"N 2p": 72, "C 2p": 14, "O 2p": 4, "H 1s": 1, "the rest": 10}, "shares_within_0.3_eV_of_the_conduction_band_bottom_percent": {"N 2p": 50, "O 2p": 41, "C 2p": 6, "the rest": 3}, "shares_of_the_highest_filled_state_percent": {"N 2p": 55, "C 2p": 30, "O 2p": 11, "the rest": 3}, "shares_of_the_lowest_empty_state_percent": {"N 2p": 52, "O 2p": 40, "C 2p": 6, "the rest": 2}}, "structure": {"cell": {"a": 5.385, "b": 6.508, "c": 10.47, "alpha": 83.05, "beta": 77.88, "gamma": 72.41}, "sites": [["C", "2i", 0.0295, 0.2342, 0.0168], ["C", "2i", 0.0418, 0.9385, 0.5548], ["C", "2i", 0.3099, 0.8347, 0.5096], ["C", "2i", 0.3973, 0.2902, 0.9108], ["H", "2i", 0.0337, 0.5186, 0.2328], ["H", "2i", 0.1716, 0.7787, 0.9615], ["H", "2i", 0.1763, 0.1008, 0.2463], ["H", "2i", 0.1973, 0.2678, 0.7068], ["H", "2i", 0.456, 0.6725, 0.1684], ["O", "2i", 0.2776, 0.3877, 0.4747], ["O", "2i", 0.4092, 0.6563, 0.6983], ["N", "2i", 0.0442, 0.3188, 0.7824], ["N", "2i", 0.1541, 0.284, 0.8961], ["N", "2i", 0.1676, 0.0291, 0.345], ["N", "2i", 0.1879, 0.212, 0.1005], ["N", "2i", 0.3819, 0.8917, 0.3833], ["N", "2i", 0.4223, 0.2454, 0.0334], ["N", "2i", 0.4934, 0.6917, 0.5813]], "relaxed_in": "r²SCAN+rVV10", "starting_structure": "a measured one from the Crystallography Open Database"}, "ground_state": {"method": "r²SCAN+rVV10", "program": "our DFT code", "energy_above_hull_meV_per_atom": 472, "magnetic_order": "none"}, "notes_on_the_results": {"notes": ["What a shell has below the lowest energy that is counted, as in the 2s bands of N, O and F, is left out, so its count can be short. That limit may run through a band here, so the marks and centres of C 2p may depend on it."]}, "run_times": {"this_property": ["Our DFT code, r²SCAN+rVV10 single point with density of states (36 atoms, 60 k-points, 594-point k-mesh for the density of states): 78 s on 16 vCPUs (AMD EPYC)."]}}